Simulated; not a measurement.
{"formula": "BaFeF4", "space_group": "Cmc2_1", "property": "relaxed structure and ground state", "method": {"name": "HSEsol", "program": "dft", "in_general": "The crystal is relaxed with density functional theory in a plane-wave PAW code, using HSEsol, a hybrid of PBEsol with a quarter of exact exchange at short range, with spin. DFT starts from a learned potential's guess (PET-MAD or PET-OMat) where that lies near the starting structure, and from the starting structure too where the guess goes far. A few collinear magnetic orders are tried wherever a moment survives, and the relaxation keeps the starting symmetry unless such an order lowers it. All this is at 0 K, for perfectly ordered crystals, without zero-point energy, spin–orbit coupling, a Hubbard U or long-range dispersion forces. Here r²SCAN relaxes each crystal first and searches its magnetic orders. HSEsol then relaxes it again on a coarser k-mesh, and its energy is corrected to the usual mesh by the change that r²SCAN shows between the two. In HSE06, where we tested it, that leaves an error of about 2 meV per atom in an insulator, and up to 20 in a metal. Where both functionals give a crystal no moments and a gap of over 0.15 eV, and r²SCAN shows that the coarser mesh displaces its structure, that is corrected in the same way.", "caveats": ["HSEsol keeps HSE06's screening length, which HSE06's authors chose partly by its agreement with 13 solids' measured band gaps, and this crystal may have been among them."]}, "structure": {"cell": {"a": 4.226, "b": 14.851, "c": 5.673}, "sites": [["Ba", "4a", 0, 0.1526, 0], ["Fe", "4a", 0, 0.4133, 0.0386], ["F", "4a", 0, 0.0838, 0.5448], ["F", "4a", 0, 0.3024, 0.2394], ["F", "4a", 0, 0.3265, 0.7659], ["F", "4a", 0, 0.4676, 0.3893]], "relaxed_in": "HSEsol", "starting_structure": "a measured one from the Crystallography Open Database", "before_relaxation": {"space_group": "Cmc2_1", "cell": {"a": 4.24, "b": 14.873, "c": 5.834}, "sites": [["Ba", "4a", 0, 0.1508, 0], ["Fe", "4a", 0, 0.4135, 0.0412], ["F", "4a", 0, 0.0799, 0.5474], ["F", "4a", 0, 0.3011, 0.239], ["F", "4a", 0, 0.331, 0.7636], ["F", "4a", 0, 0.4689, 0.3755]]}}, "values": {"volume_Å3_per_atom": 14.83, "density_g_per_cm3": 5.02, "formation_energy_eV_per_atom": -3.318, "band_gap_eV": 3.8, "least_direct_gap_eV": 3.8, "magnetic_order": "antiferromagnetic", "net_spin_moment_μB_per_formula_unit": 0.0, "largest_atomic_spin_moment_μB": 3.4}, "measured": ["Measured at an unlisted temperature: a = 4.240 Å, b = 14.873 Å and c = 5.834 Å (Averdunk and Hoppe, Zeitschrift für anorganische und allgemeine Chemie 559, 111, 1988; COD 1539611). The relaxed volume is 3.2% smaller. In the measured cell, the relaxed fractional coordinates put every atom within 0.08 Å of its measured place."], "notes_on_the_results": {"notes": ["Relaxed BaFeF₄: space group Cmc2_1, 12 atoms in the primitive cell, 14.83 Å³ per atom, 5.02 g/cm³", "Neighbours: Ba has 11 F (9 at 2.61 to 2.90 and 2 at 3.25 to 3.52 Å) and 2 Fe at 3.50 Å [2 more F at 4.11 Å]. Fe has 6 F at 1.96 to 2.15 Å [FeF₆ octahedron, angles 77 to 104°]. F1 has 2 Fe at 2.11 Å (177° apart) and 3 Ba (1 at 2.78, 1 at 3.25 and 1 at 3.52 Å). F2 has 1 Fe at 2.00 Å and 3 Ba (1 at 2.61 and 2 at 2.66 Å). F3 has 1 Fe at 2.01 Å and 3 Ba (2 at 2.61 and 1 at 2.90 Å). F4 has 2 Fe at 1.96 and 2.15 Å (138° apart) and 2 Ba at 2.84 Å. The shortest Fe–Fe distance is 3.83 Å.", "Formation energy: −3.318 eV per atom, from bcc Ba (space group Im-3m), ferromagnetic bcc Fe (space group Im-3m) and F₂ molecules.", "Magnetism: antiferromagnetic, with no net moment. Spins are opposed in all of the Fe–Fe pairs at 3.83 Å and in all at 4.23 Å. The spins form alternating (112) layers, 2.3 Å apart. The pairs that F bridges at over 140° are Fe–F–Fe at 4.23 Å (177°), all opposed. The moments within atomic spheres, whose radii are about 0.4 of each atom's shortest bond and so grow with it, are Fe ±3.40, F2 ±0.04, F3 ±0.04 μB. r²SCAN searched the magnetic orders from nine collinear starts, and its best with opposed spins was then relaxed in HSEsol, as were parallel spins. In HSEsol it lies 24 meV per Fe below them. In r²SCAN itself, the best order with opposed spins lies 31 meV per Fe below parallel spins.", "r²SCAN had relaxed the crystal to 15.12 Å³ per atom.", "Band gap (HSEsol): 3.80 eV, direct. That is in the zone of the magnetic cell, which is twice as large as the crystal's primitive cell and folds its bands. On this structure r²SCAN's gap is 1.34 eV, and direct."]}, "run_times": {"this_calculation": ["r²SCAN single point, 15 runs: from 5 s (12 atoms, 36 k-points, light settings) to 39 s (12 atoms, 216 k-points, spin-polarised) on 4 vCPUs (AMD EPYC), summing to 5.7 min.", "r²SCAN single point, 3 runs (24 atoms, spin-polarised): from 11 s (18 k-points, light settings) to 38 s (120 k-points) on 16 vCPUs, summing to 81 s.", "r²SCAN relaxation (12 atoms, 135 k-points, spin-polarised, 8 steps): 80 s on 16 vCPUs (Intel Xeon).", "HSEsol single point, 4 runs (spin-polarised): from 1.7 min (12 atoms, 48 k-points) to 11 min (24 atoms, 24 k-points) on 16 vCPUs (AMD EPYC), summing to 24 min.", "PBEsol+U single point, 4 runs (spin-polarised): from 7 s (24 atoms, 8 k-points) to 10 s (12 atoms, 36 k-points) on 4 vCPUs (AMD EPYC), summing to 35 s.", "PBEsol+U search for the lowest filling of the orbitals, 2 runs (spin-polarised, light settings): 25 s (24 atoms, 8 k-points) and 35 s (12 atoms, 36 k-points) on 4 vCPUs (AMD EPYC).", "HSEsol relaxation, 2 runs (spin-polarised, 7 steps): 21 min (12 atoms, 48 k-points) and 35 min (24 atoms, 24 k-points) on 16 vCPUs (AMD EPYC).", "r²SCAN single point with band energies, 2 runs (24 atoms, 120 k-points, spin-polarised): 44 s (bands at 24 k-points) and 77 s (bands at 86 k-points) on 16 vCPUs (AMD EPYC).", "HSEsol single point with band energies (24 atoms, 24 k-points, bands at 2 k-points, spin-polarised): 6.9 min on 16 vCPUs (AMD EPYC).", "Together these used 25 vCPU-hours."]}}